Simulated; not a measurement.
{"formula": "LaRh2B2", "space_group": "Fddd", "property": "relaxed structure and formation energy", "method": {"name": "r²SCAN", "program": "dft", "known_error": "On alloys and other crystals with few anions or none in our tests, it missed measured formation enthalpies by 0.05 eV per atom and volumes by 1.5% on average. Its competing phases and elements may have used one too. Put on one zero, their energies agreed within 0.13 meV per atom in nine of ten, but about one magnetic run in fifty ended in another state."}, "notes": ["A learned potential took the relaxation's first steps, and DFT finished it. No distortion of lower symmetry was looked for, except any that an order of spins or orbitals brings, so the crystal may be unstable against one.", "The hull is built from a list of measured and predicted phases of these elements, in the same method. Most of those were relaxed by a learned potential and then loosely by DFT, which in a few left the potential's cell as it was.", "In our tests the cohesive energies of 22 transition metals missed by 0.4 eV per atom on average, and a compound carries its elements' errors in proportion.", "The states at the Fermi level are averaged over about 0.1 eV.", "The formation energy is relative to double hcp La, fcc Rh and α-rhombohedral B."], "structure": {"origin_choice": 2, "cell": {"a": 6.193, "b": 9.349, "c": 10.434}, "sites": [["La", "8a", 0.125, 0.125, 0.125], ["Rh", "16g", 0.125, 0.125, 0.4932], ["B", "16f", 0.125, 0.4483, 0.125]], "relaxed_in": "r²SCAN", "before_relaxation": {"source": "a calculated one, made by putting other elements into a structure from the Materials Project or the Crystallography Open Database and relaxing it with the learned potential PET-OMat", "space_group": "Fddd", "origin_choice": 2, "cell": {"a": 6.266, "b": 9.359, "c": 10.371}, "sites": [["La", "8a", 0.125, 0.125, 0.125], ["Rh", "16g", 0.125, 0.125, 0.4918], ["B", "16f", 0.125, 0.4472, 0.125]]}}, "values": {"formation_energy_eV_per_atom": -0.759, "energy_above_hull_meV_per_atom": 0, "cohesive_energy_eV_per_atom": 6.2, "band_gap_eV": 0.0, "states_at_fermi_level_per_eV_per_atom": 0.38, "unenhanced_sommerfeld_coefficient_mJ_per_K2_per_mol_of_atoms": 0.89, "density_g_per_cm3": 8.06, "volume_Å3_per_atom": 15.1, "magnetic_order": "none", "dimensions_of_bonding": 3, "is_polar": false, "nearest_neighbours_Å": {"Rh–B": 2.09, "La–B": 3.02}, "neighbours": {"La": "10 B (2 at 3.02, 4 at 3.11 and 4 at 3.51 Å), 8 Rh (4 at 3.06 and 4 at 3.39 Å) and 4 La at 3.83 Å", "Rh": "4 B (2 at 2.09 and 2 at 2.15 Å), 3 Rh (1 at 2.75 and 2 at 2.81 Å) and 4 La (2 at 3.06 and 2 at 3.39 Å)", "B": "4 Rh (2 at 2.09 and 2 at 2.15 Å) and 5 La (1 at 3.02, 2 at 3.11 and 2 at 3.51 Å)"}, "lowest_mixture_of_other_formulas": [{"formula": "La2Rh5B4", "space_group": "Fmmm", "share_of_atoms": 0.776, "formation_energy_eV_per_atom": -0.762, "structure_is_from": "the Materials Project"}, {"formula": "La2RhB10", "space_group": "Pbam", "share_of_atoms": 0.153, "formation_energy_eV_per_atom": -0.66, "structure_is_by_analogy": true}, {"formula": "LaRh", "space_group": "P6_3/mmc", "share_of_atoms": 0.071, "formation_energy_eV_per_atom": -0.812, "structure_is_from": "Alexandria"}], "energy_above_that_mixture_meV_per_atom": -9}, "notes_on_the_results": {"notes": ["Another structure of this formula, one built by analogy with a form of LaCo₂B₂, in space group I4/mmm, lies 36 meV per atom above the crystal.", "The relaxed crystal is itself among the listed phases, one from OQMD.", "No lower state came from starting with parallel or opposed spins."]}, "run_times": {"relaxation_and_ground_state": ["The learned potential PET-MAD, first guess at the structure, which DFT may not use (10 atoms): 14 s on 4 vCPUs (Intel Xeon).", "r²SCAN single point, 8 runs (10 atoms): from 10 s (240 k-points, light settings) to 29 s (240 k-points, spin-polarised, light settings) on 4 vCPUs (AMD EPYC), summing to 2.2 min.", "r²SCAN single point, 4 runs (20 atoms, spin-polarised, light settings): from 15 s (120 k-points) to 23 s (128 k-points) on 16 vCPUs (AMD EPYC), summing to 79 s.", "r²SCAN relaxation (10 atoms, 256 k-points, 6 steps): 6 s on 16 vCPUs (AMD EPYC).", "r²SCAN single point with band energies (10 atoms, 7×7×7 k-mesh, bands at 258 k-points): 9 s on 16 vCPUs (AMD EPYC).", "Together these used 35 vCPU-minutes."]}}